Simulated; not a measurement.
{"formula": "SrSb2Te4", "space_group": "Cmcm", "property": "Bader charges", "method": {"name": "r²SCAN+rVV10, with Bader's analysis of the density", "program": "our DFT code", "known_error": "In our tests on over 100 crystals, our DFT code's and VASP's mean charges of an element differed by 0.01 e in the median, and by about 0.3 e at most, in perchlorates, where our DFT code's match a calculation with all the electrons."}, "notes": ["Sites are numbered by element in the order of the structure's list, and are given only where an element's atoms differ by 0.05 e or more.", "A Bader charge is not an oxidation state: in a salt it's usually smaller, and in an alloy it also counts how the atoms share the space.", "Our own script averages the atoms' charges, and gives any maximum of the density on a bond between two like atoms of a non-metal or metalloid to those atoms.", "The values leave out spin–orbit coupling.", "The remaining notes are on the crystal's structure and ground state.", "Without spin–orbit coupling, a narrow gap in r²SCAN+rVV10 of a compound of Sb, Te, Hg or Tl can be too wide as well as too narrow.", "With spin–orbit coupling a gap in r²SCAN+rVV10 is usually too narrow, so it needn't be nearer the real one than the gap without."], "structure": {"cell": {"a": 4.39, "b": 14.33, "c": 15.15}, "sites": [["Sr", "4c", 0, 0.1103, 0.25], ["Sb", "8f", 0, 0.3655, 0.0685], ["Te", "4a", 0, 0, 0], ["Te", "4c", 0, 0.4453, 0.25], ["Te", "8f", 0, 0.2728, 0.615]], "relaxed_in": "r²SCAN+rVV10", "starting_structure": "a calculated one from the Alexandria database"}, "values": {"mean_charges_e": {"Sr": 1.48, "Sb": 0.7, "Te": -0.72}, "charges_of_unlike_sites_e": {"Te1": -0.62, "Te2": -0.87, "Te3": -0.69}, "mean_basin_volumes_Å3": {"Sr": 21.2, "Sb": 25.1, "Te": 41.7}}, "ground_state": {"method": "r²SCAN+rVV10", "program": "our DFT code", "energy_above_hull_meV_per_atom": 84, "magnetic_order": "none"}, "run_times": {"this_property": ["Our DFT code, r²SCAN+rVV10 single point with Bader charges (14 atoms, 80 k-points): 46 s on 4 vCPUs (AMD EPYC)."]}}